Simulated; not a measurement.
{"formula": "Sc2Ni4Pd2B", "space_group": "P4/mmm", "property": "orbital make-up of the electronic states", "method": {"name": "r²SCAN, with Löwdin's projections of the states", "program": "our DFT code", "known_error": "In our tests on 61 crystals, our DFT code and VASP agreed within 0.05 eV on a centre and 1 point on a share nine times in ten, but another choice of orbitals often changes a share by 10 to 60% of itself, and typically moves a centre by 0.1 eV, or by 0.3 for an early metal's d and 0.7 for a metal's p."}, "notes": ["Our DFT code projects the states on free atoms' orbitals, made orthogonal by Löwdin's method, and our own script averages over energy, so counts and shares are approximate.", "A shell's centre is the mean energy of the middle 80% of its filled states, over all its element's atoms, and its marks are the means around their 10% and 90% points. Its count includes its share of the bonds, so a formally empty shell has one too.", "Energies are from the Fermi level, and states are counted down to −12 eV, or −17 for Sc 3d and B 2p. A shell may have gaps between its marks, so its centre is a mean and needn't be a level. Weight in a distant band can pull a mark far out, and the centre too.", "Densities of states are of both spins, and are converged to about 5%, except beside narrow peaks and in dips. Those at the Fermi level are averaged over about 0.1 eV, so beside a steep edge they take in its tail.", "The rest of the states lies in shells that aren't named, such as most elements' outer s, or in no orbital, as between the atoms. Most metals' empty p shells aren't projected on, so their neighbours' counts and shares take in part of that weight.", "The d shell of Sc is wide enough to take in part of the neighbours' states, so its weight in the filled states and at the Fermi level can be too high."], "structure": {"cell": {"a": 3.927, "c": 7.504}, "sites": [["Sc", "2g", 0, 0, 0.2546], ["Ni", "2e", 0, 0.5, 0.5], ["Ni", "2h", 0.5, 0.5, 0.2459], ["Pd", "2f", 0, 0.5, 0], ["B", "1d", 0.5, 0.5, 0.5]], "relaxed_in": "r²SCAN", "starting_structure": "a calculated one, made by putting other elements into a structure from the Materials Project or the Crystallography Open Database and relaxing it with the learned potential PET-OMat"}, "values": {"filled_shells": {"Sc 3d": {"electrons_per_atom": 1.8, "centre_eV": -3.08, "lower_mark_eV": -5.3, "upper_mark_eV": -1.2}, "Ni 3d": {"electrons_per_atom": 8.9, "centre_eV": -2.37, "lower_mark_eV": -4.2, "upper_mark_eV": -1.2}, "Pd 4d": {"electrons_per_atom": 9.3, "centre_eV": -3.78, "lower_mark_eV": -5.1, "upper_mark_eV": -1.9}, "B 2p": {"electrons_per_atom": 2.9, "centre_eV": -4.9, "lower_mark_eV": -6.4, "upper_mark_eV": -1.8}}, "states_at_the_fermi_level_per_eV_per_atom": 0.54, "mean_states_per_eV_per_atom_in_ranges_from_the_fermi_level": {"−1.5 to 0 eV": 0.66, "−0.3 to 0 eV": 0.35, "0 to 0.3 eV": 0.52, "0 to 1.5 eV": 0.66}, "shares_at_the_fermi_level_percent": {"Ni 3d": 53, "B 2p": 12, "Sc 3d": 10, "Pd 4d": 7, "the rest": 17}, "states_at_the_fermi_level_per_eV_per_atom_of_its_element": {"Sc 3d": 0.25, "Ni 3d": 0.64, "Pd 4d": 0.17, "B 2p": 0.6}}, "ground_state": {"method": "r²SCAN", "program": "our DFT code", "energy_above_hull_meV_per_atom": 29, "magnetic_order": "none"}, "notes_on_the_results": {"notes": ["Within 1.5 eV of the Fermi level the density of states, per eV and atom and averaged over about 0.1 eV, is highest (1.50) at the lower end of that range. Within 1.5 eV of the Fermi level it is lowest (0.084) at −0.50 eV."]}, "run_times": {"this_property": ["Our DFT code, r²SCAN single point with density of states (9 atoms, 405 k-points, 2,601-point k-mesh for the density of states): 15 s on 16 vCPUs (AMD EPYC)."]}}